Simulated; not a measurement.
{"formula": "Zr4NSe5", "space_group": "C2/m", "property": "Bader charges", "method": {"name": "r²SCAN, with Bader's analysis of the density", "program": "our DFT code", "known_error": "In our tests on over 100 crystals, our DFT code's and VASP's mean charges of an element differed by 0.01 e in the median, and by about 0.3 e at most, in perchlorates, where our DFT code's match a calculation with all the electrons."}, "notes": ["Sites are numbered by element in the order of the structure's list, and are given only where an element's atoms differ by 0.05 e or more.", "A Bader charge is not an oxidation state: in a salt it's usually smaller, and in an alloy it also counts how the atoms share the space.", "Our own script averages the atoms' charges, and gives any maximum of the density on a bond between two like atoms of a non-metal or metalloid to those atoms.", "Electrons between the atoms, as in an electride, count as an atom's unless the density has a maximum there."], "structure": {"cell": {"a": 16.234, "b": 3.621, "c": 7.388, "beta": 102.62}, "sites": [["Zr", "4i", 0.1437, 0, 0.0717], ["Zr", "4i", 0.499, 0, 0.2177], ["N", "2a", 0, 0, 0], ["Se", "2c", 0, 0, 0.5], ["Se", "4i", 0.3295, 0, 0.1782], ["Se", "4i", 0.3352, 0, 0.6619]], "relaxed_in": "r²SCAN", "starting_structure": "a calculated one from the Alexandria database"}, "values": {"mean_charges_e": {"Zr": 1.84, "N": -2.01, "Se": -1.07}, "charges_of_unlike_sites_e": {"Zr1": 1.88, "Zr2": 1.8, "Se1": -1.14, "Se2": -1.11, "Se3": -1.0}, "mean_basin_volumes_Å3": {"Zr": 13.5, "N": 14.6, "Se": 28.6}}, "ground_state": {"method": "r²SCAN", "program": "our DFT code", "energy_above_hull_meV_per_atom": 98, "magnetic_order": "none"}, "run_times": {"this_property": ["Our DFT code, r²SCAN single point with Bader charges (10 atoms, 450 k-points): 15 s on 16 vCPUs (AMD EPYC)."]}}